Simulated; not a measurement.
{"formula": "RbNa2LiF4", "space_group": "Cmcm", "property": "Bader charges", "method": {"name": "r²SCAN, with Bader's analysis of the density", "program": "our DFT code", "known_error": "In our tests on over 100 crystals, our DFT code's and VASP's mean charges of an element differed by 0.01 e in the median, and by about 0.3 e at most, in perchlorates, where our DFT code's match a calculation with all the electrons."}, "notes": ["A Bader charge is not an oxidation state: in a salt it's usually smaller, and in an alloy it also counts how the atoms share the space.", "Our own script averages the atoms' charges, and gives any maximum of the density on a bond between two like atoms of a non-metal or metalloid to those atoms.", "The remaining notes are on the crystal's structure and ground state.", "The gap of a halide in r²SCAN is typically 25 to 35% too narrow, by our tests."], "structure": {"cell": {"a": 3.369, "b": 11.595, "c": 11.289}, "sites": [["Rb", "4c", 0, 0.1026, 0.25], ["Na", "8f", 0, 0.3674, 0.044], ["Li", "4c", 0, 0.8342, 0.25], ["F", "4a", 0, 0, 0], ["F", "4c", 0, 0.4089, 0.25], ["F", "8f", 0, 0.253, 0.6168]], "relaxed_in": "r²SCAN", "starting_structure": "a calculated one from the Alexandria database"}, "values": {"mean_charges_e": {"Rb": 0.88, "Na": 0.89, "Li": 0.9, "F": -0.89}, "mean_basin_volumes_Å3": {"Rb": 23.3, "Na": 8.1, "Li": 2.9, "F": 16.9}}, "ground_state": {"method": "r²SCAN", "program": "our DFT code", "energy_above_hull_meV_per_atom": 22, "magnetic_order": "none"}, "run_times": {"this_property": ["Our DFT code, r²SCAN single point with Bader charges (16 atoms, 192 k-points): 32 s on 4 vCPUs (Intel Xeon)."]}}